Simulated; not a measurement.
{"material": "amorphous Sb₂₁Se₆₀Te₁₉", "family": "infrared chalcogenide glasses", "design": {"base": "Se", "second": "Sb", "second_percent": 21, "third": "Te", "third_percent": 19, "fourth": null, "fourth_percent": 0}, "nominal_atomic_percent": {"Sb": 21.0, "Se": 60.0, "Te": 19.0}, "method": "A learned potential (a NEP) made 4 melts of about 100 atoms at 1400 K. The DFT code then cooled them on r²SCAN+rVV10's own forces, from 1200 to 300 K at 14 K/ps under 0.3 GPa, at Γ, with large-core PAW datasets, a cutoff of 300 eV, a smearing of 0.15 eV, steps of 10 fs and a loose convergence of the electrons. It then relaxed the atoms and the volume at 0 K, with its usual datasets. The load was chosen to bring six trial glasses near their measured densities when a learned potential cooled them. So fast a quench leaves more disorder than a real glass has, and the composition may really crystallise or unmix. The DFT code calculated the cells in r²SCAN+rVV10 at Γ, without spin. A cell counts as relaxed if no force is over 0.15 eV/Å. A learned potential proposes how the ions follow a strain or a field, and directions in which it slides are pinned. That can leave one cell's modulus a fifth too high. The moduli are Voigt's averages, an upper bound. Neighbours are counted within 0.4 Å of the sum of their covalent radii but not across four-membered rings, and their means are over the atoms. The mean bond length averages each kind of bond's median. The formation energy is from the elements' crystals, in the same build and at the same cutoff but on their own k-meshes, with no correction. The electrons' responses are plain r²SCAN's. ε∞ and the Born charges are by perturbation theory, on a shifted 2×2×2 mesh. The spectrum is the DFT code's, of independent electrons on a 2×2×2 mesh, with the empty bands raised by HSE06's shift. Tauc's line is fitted where α is 100,000 to 400,000 per cm. The index is at 1550 nm, from that spectrum alone. The index leaves out the defects' absorption, below the Tauc gap or under 0.25 eV in r²SCAN. From that cut up to the foot of the range of Tauc's fit, or to 0.2 eV above the cut if that is higher, ε₂ is capped by a curve of Tauc's form, (1 − cut/E)², which is scaled to meet the spectrum there, so that ε₂ falls to zero with no step. That shape is a choice. The index's standard error holds the cut and the cap still. A nearly gapless cell's index can be a fifth from the others'. In plain r²SCAN the mean gap of the cells is 0.99 eV at Γ, but 0.91 eV on the spectrum's mesh, so a gap at Γ can overstate a cell's band gap.", "check_against_measurements": "None of these values has been checked against measurements.", "density_g_per_cm3": {"mean": 4.988, "standard_error": 0.047, "cells": 4}, "youngs_modulus_gpa": null, "refractive_index": {"mean": 3.186, "standard_error": 0.047, "cells": 4}, "static_dielectric_constant": {"mean": 19.659, "standard_error": 1.266, "cells": 4}, "tauc_gap_ev": {"mean": 1.251, "standard_error": 0.052, "cells": 4}, "mean_coordination": {"mean": 2.325, "standard_error": 0.023, "cells": 4}, "mean_bond_length_angstrom": {"mean": 2.597, "standard_error": 0.003, "cells": 4}, "formation_energy_ev_per_atom": {"mean": -0.047, "standard_error": 0.001, "cells": 4}, "reuss_lower_bound_on_youngs_modulus_gpa": null, "neighbours": {"Sb": {"Se": {"number": 2.976, "median_distance_angstrom": 2.629}, "Te": {"number": 0.202, "median_distance_angstrom": 2.877}}, "Se": {"Sb": {"number": 1.042, "median_distance_angstrom": 2.629}, "Se": {"number": 0.558, "median_distance_angstrom": 2.361}, "Te": {"number": 0.446, "median_distance_angstrom": 2.582}}, "Te": {"Sb": {"number": 0.224, "median_distance_angstrom": 2.877}, "Se": {"number": 1.408, "median_distance_angstrom": 2.582}, "Te": {"number": 0.632, "median_distance_angstrom": 2.788}}}, "spectrum": {"note": "Near and below the gap it includes the defect states that so fast a quench leaves. There one cell's transition can dominate, and so coarse a mesh can exaggerate it.", "photon_energy_ev": [0.3, 0.8, 1.3, 1.8, 2.3, 2.8, 3.3, 3.8, 4.3], "epsilon_2": [0.0, 0.0, 0.478, 3.703, 8.141, 11.014, 12.263, 11.889, 10.768]}, "each_cells_hse06_gap_between_levels_at_gamma_ev": [1.569, 1.483, 0.963, 1.523], "hse06_shift_of_the_spectrum_ev": 0.431, "each_cells_refractive_index": [3.16, 3.226, 3.287, 3.067], "notes_on_the_results": {"why_null": "Values of youngs_modulus_gpa and reuss_lower_bound_on_youngs_modulus_gpa that aren't known to be sound are left out.", "remarks": ["HSE06's highest filled and lowest empty levels at Γ may be a defect's.", "HSE06's shift is how much further apart it puts the six levels on each side of the gap, on average, than r²SCAN does.", "Tauc's line is fitted to the cells' mean r²SCAN spectrum of independent electrons, raised by HSE06's shift, where α is 100,000 to 400,000 cm⁻¹.", "The cells that have a spectrum have a mean density of 4.988 g/cm³.", "The index depends on the place and the shape of its cut. With a linear ramp from 0.2 eV below the cut to 0.2 eV above it, in place of the cap, it would be 3.200."]}, "run_times": ["melt and quench on a learned NEP in LAMMPS, and an anneal on PET-MAD-S 1.6, of which only 4 hot melts are used here, 6 runs (98 to 102 atoms): 971 to 1,072 s each on 4 vCPUs (AMD EPYC).", "r²SCAN+rVV10 dynamics in the DFT code, for one of a quench's four stages, 16 runs (98 to 102 atoms): 191 to 343 s each on one H100.", "r²SCAN+rVV10 relaxation, 4 runs (98 to 102 atoms): 114 to 342 s each on 8 vCPUs (AMD EPYC).", "r²SCAN optical spectrum and HSE06 levels in the DFT code, 4 runs (98 to 102 atoms): 126 to 271 s each on 16 vCPUs (AMD EPYC, Intel Xeon).", "r²SCAN+rVV10 elastic constants in the DFT code, with the ions' moves proposed by the learned potential PET-MAD-S 1.6, 4 runs (98 to 102 atoms): 218 to 568 s each on 16 vCPUs (AMD EPYC, Intel Xeon).", "r²SCAN response to a field in the DFT code, 4 runs (98 to 102 atoms): 21 to 31 s each on one H100.", "r²SCAN+rVV10 force constants in the DFT code, along moves proposed by the learned potential PET-MAD-S 1.6, 4 runs (98 to 102 atoms): 134 to 197 s each on 16 vCPUs (AMD EPYC, Intel Xeon)."]}